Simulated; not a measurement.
{"formula": "Y6AuBi2", "space_group": "P-62m", "property": "a calculation that gave no result", "of": {"calculation": "magnetocrystalline anisotropy", "settings": {"functional": "r2SCAN", "self-consistent": false}}, "method": {"name": "magnetocrystalline anisotropy, for the crystal as relaxed in r²SCAN+rVV10", "program": "dft"}, "notes": ["The remaining notes are on the crystal's structure and ground state.", "r²SCAN+rVV10 can give a metal moments that are too large, or that the real one lacks, and can choose the wrong order."], "structure": {"cell": {"a": 8.393, "c": 4.219}, "sites": [["Y", "3f", 0.4035, 0, 0], ["Y", "3g", 0.7564, 0, 0.5], ["Au", "1a", 0, 0, 0], ["Bi", "2d", "1/3", "2/3", 0.5]], "relaxed_in": "r²SCAN+rVV10", "starting_structure": "a calculated one from the Alexandria database"}, "ground_state": {"method": "r²SCAN+rVV10", "program": "dft", "energy_above_hull_meV_per_atom": 0, "magnetic_order": "ferromagnetic"}, "notes_on_the_results": {"notes": ["The anisotropy is not settled, since the spins' response to spin–orbit coupling could not be solved."]}, "run_times": {"this_calculation": ["r²SCAN single point with force-theorem magnetic anisotropy, stopped by an error (9 atoms, 225 k-points, spin-polarised): 51 s on 16 vCPUs (AMD EPYC)."]}}